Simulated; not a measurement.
{"formula": "AgCd2AlO4", "space_group": "I-42m", "property": "point defect", "of": {"defect": "Ag vacancy"}, "method": {"name": "r²SCAN supercell at one k-point, searched from several starting structures in PBEsol, corrected for its size, and set against HSE06's band edges", "program": "VASP 6.6.1, with our DFT code for the band edges and the permittivity, and pydefect 0.10.1 for the correction", "known_error": "This sort of defect wasn't checked systematically, but donors' levels deeper than 0.1 eV were 0.4 eV from measured ones on average, and anion vacancies' 0.6 eV, and localised holes were up to 0.8 eV too deep; formation energies were 0.5 eV off for Schottky and Frenkel pairs, nearly all in halides, and a like calculation of neutral oxygen vacancies was 0.8 eV off."}, "notes": ["Charges from +1 to −1 were calculated, in a supercell of 64 atoms whose images lie 10.2 Å apart. There, at one mean-value k-point, away from Γ, VASP relaxed eight defect structures with PBEsol, and then, with r²SCAN, the best at each charge that the defect held. A relaxation stops, often at its first step in the second functional, once it is predicted to gain under 4 meV more in the first or 8 meV in the second, and that gain is counted. One that runs out of steps may have up to 50 meV left. The size correction (after Kumagai and Oba) uses a static permittivity of 9.7 to 19.1 by axis.", "The remaining notes are on the crystal's structure and ground state.", "r²SCAN puts Cu's and Ag's filled d levels too high, so such a compound's gap is typically 0.8 to 1.5 eV too narrow, and can close."], "caution": "Some of these results are doubtful; see the notes after them.", "values": {"host_band_gap_eV": 1.36, "stable_charges": [0, -1], "further_charges_may_be_stable": true, "transition_levels": [{"charges": "0/-1", "above_valence_band_eV": 0.93, "below_conduction_band_eV": 0.43, "kind": "hole localised at the defect"}], "formation_energy_with_fermi_level_at_valence_band_top_eV": {"0": 1.01, "-1": 1.95}, "formation_energy_with_fermi_level_in_mid_gap_eV": 1.01, "growth_for_these_energies": {"chemical_potentials_from_elements_at_0_K_eV": {"Ag": 0.0}, "in_equilibrium_with": ["the phases into which the crystal would decompose, in its place", "elemental Ag", "solid AgAlO₂ from the Materials Project", "solid Al₂O₃ from the Materials Project"]}, "unpaired_electrons": {"0": 1, "-1": 0}, "capture_of_a_carrier": {"charge_before": 0, "captures": "electron", "zero_phonon_line_eV": 0.43, "relaxation_energy_eV": 0.54, "mean_phonon_energy_meV": 48, "huang_rhys_factor": 11.4, "classical_barrier_to_nonradiative_capture_eV": 0.01, "emission_peak_if_radiative_eV": null, "emission_width_at_300_K_eV": null}}, "structure": {"cell": {"a": 5.116, "c": 8.756}, "sites": [["Ag", "2a", 0, 0, 0], ["Cd", "4d", 0, 0.5, 0.25], ["Al", "2b", 0, 0, 0.5], ["O", "8i", 0.2011, 0.2011, 0.3854]], "relaxed_in": "r²SCAN", "starting_structure": "a calculated one from the Alexandria database"}, "ground_state": {"method": "r²SCAN", "program": "our DFT code", "energy_above_hull_meV_per_atom": 93, "magnetic_order": "none"}, "notes_on_the_results": {"notes": ["Aligned by the mean electrostatic potential, HSE06's valence-band top lies 0.81 eV below r²SCAN's, and its conduction-band bottom 0.30 eV above r²SCAN's, whose gap is 0.25 eV with the supercell's settings. Unless it is said below, a deep level stays put while those edges move, so its depth changes by that edge's shift.", "At the level (0/−1) the hole is localised on a single Ag (one with 4 O neighbours). Its energy is taken from the orbital that it empties, in the distorted cell with that orbital filled, since r²SCAN would spread it out, and moves with the valence-band top from r²SCAN to HSE06. It isn't known whether the defect can turn positive, since no starting structure put a second hole into the first one's distortion.", "At a charge of −1, its 4 nearest O (at first 2.38 Å away) move about 0.1 Å outwards. At a charge of 0 the defect has the localised hole. 61% of its orbital is on one Ag, with 28% in all on four O nearby. The Ag's 4 bonds to O, of 2.32 to 2.36 Å, shorten by between 0.06 and 0.16 Å.", "By these energies the crystal can't form from O₂ at 1000 K and 1 bar (−1.10 eV for O), so, of the growths that its competing phases allow, the one that needs the least of that gas is taken, whether or not it is the best. These energies put the crystal 93 meV per atom above its competing phases of other formulas, so it is taken as level with them, which narrows the chemical potentials' range or fixes them.", "At a charge of 0 the defect can capture an electron from the conduction-band bottom, which frees 0.43 eV. The atoms then move, by 3.2 amu^½ Å in mass-weighted distance, and give 0.54 eV to phonons, which is more than that, so it gives off no light. Of that relaxation, 0.21 eV is the correction for the cell's size, mostly for the ions' polarisation beyond it. The motion and its forces are only those within the cell. By the forces that set off that motion, the phonons' mean energy is 48 meV, and so the Huang–Rhys factor is 11. The two states' parabolas cross 0.01 eV up, which is the classical barrier to capture without light. Any error in HSE06's gap passes into these energies. Stiff modes rule the phonons' mean energy, so the Huang–Rhys factor is a lower bound. In our tests in GaN, this method's emission peaks were 0.15 to 0.9 eV too low.", "By this method a hole also traps itself in the perfect crystal, by 0.47 eV, so no more than the rest of its depth binds it to the defect.", "With the Fermi level at the valence-band top, the formation energy is 3.09 eV at a charge of +1. By these runs that charge is never stable, and in a larger cell the defect may not keep it.", "No growth is in equilibrium with so unstable a crystal. Its own atoms' chemical potentials are on average 0.09 eV higher than those that are used, and one element's may be many times that, which would shift the formation energies, but not the levels."]}, "run_times": {"this_property": ["Our DFT code, r²SCAN single point (8 atoms, 75 k-points): 6 s on 4 vCPUs (AMD EPYC).", "Our DFT code, HSE06 single point with band energies (8 atoms, 147 k-points, bands at 2 k-points): 8.9 min on 16 vCPUs (AMD EPYC).", "Our DFT code, r²SCAN single point with band energies (8 atoms, 6×6×6 k-mesh, bands at 4 k-points): 7 s on 4 vCPUs (AMD EPYC).", "Our DFT code, r²SCAN DFPT Γ-point phonons, permittivity and Born charges with their ground state (8 atoms, 300 k-points, 9×9×9 k-mesh for the density and further k-points of its own for the field's response): 67 s on 16 vCPUs (AMD EPYC).", "Our DFT code, r²SCAN DFPT Γ-point phonons with their ground state (8 atoms, 12×12×12 k-mesh): 79 s on 16 vCPUs (AMD EPYC).", "pydefect, finite-size charge corrections, 11 runs: 2 to 3 s each on 4 vCPUs (AMD EPYC), summing to 24 s.", "Its runs, timed or not, include those on the perfect crystal, and any on an element, but not those behind its hull of competing phases."]}}